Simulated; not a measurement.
{"formula": "YNiSi3", "space_group": "Cmmm", "property": "plasma frequency and Fermi velocity", "method": {"name": "r²SCAN", "program": "The DFT code and BoltzTraP2 26.3.1", "known_error": "In our tests on 28 metals, its plasma frequencies missed the measured ones by 13% in the median and were mostly too high, most of all in the magnets Fe and FeSn, at 1.7 and 2.6 times the measured."}, "notes": ["BoltzTraP2 interpolated the bands from 1551 irreducible k-points. The sums over the Fermi surface are at 300 K, without spin–orbit coupling. The plasma frequency is Drude's, unscreened. All electrons are taken to have one mean free path λ, which isn't calculated. Correlations that make electrons heavier are left out."], "values": {"plasma_frequency_eV": 4.16, "rms_fermi_velocity_1e5_m_per_s": 6.78, "resistivity_times_mean_free_path_1e-16_ohm_m2": 20.4, "lowest_plasma_frequency_eV": 2.61, "highest_plasma_frequency_eV": 4.88, "resistivity_times_mean_free_path_along_best_axis_1e-16_ohm_m2": 15.4, "resistivity_times_mean_free_path_along_worst_axis_1e-16_ohm_m2": 49.0}, "structure": {"cell": {"a": 3.928, "b": 20.924, "c": 3.954}, "sites": [["Y", "4i", 0, 0.1689, 0], ["Ni", "4j", 0, 0.3903, 0.5], ["Si", "4i", 0, 0.4438, 0], ["Si", "4j", 0, 0.0562, 0.5], ["Si", "4j", 0, 0.2824, 0.5]], "relaxed_in": "r²SCAN", "starting_structure": "a calculated one from the Materials Project"}, "ground_state": {"method": "r²SCAN", "program": "dft", "energy_above_hull_meV_per_atom": 0, "magnetic_order": "none"}, "notes_on_the_results": {"notes": ["The plasma frequency is 4.88 eV along a, 4.61 along c and 2.61 along b, with a root mean square of 4.16.", "The resistivity times λ is 15.4 × 10⁻¹⁶ Ω m² along a, 16.3 along c and 49.0 along b, with a harmonic mean of 20.4."]}, "run_times": {"this_property": ["r²SCAN single point with band energies, 7 runs (10 atoms, 280 k-points): from 6 s (bands at 96 k-points) to 28 s (bands at 1,551 k-points) on 16 vCPUs (AMD EPYC), summing to 81 s.", "BoltzTraP2, band interpolation and Boltzmann transport, 4 runs (10 atoms, 5 bands): from 6 s (258 irreducible k-points) to 14 s (1,551 irreducible k-points) on 4 vCPUs (Intel Xeon), summing to 37 s.", "Together these used 24 vCPU-minutes."]}}